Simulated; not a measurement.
{"formula": "TaB3", "space_group": "C2/m", "property": "relaxed structure and formation energy", "method": {"name": "r²SCAN", "program": "dft", "known_error": "On alloys and other crystals with few anions or none in our tests, it missed measured formation enthalpies by 0.05 eV per atom and volumes by 1.5% on average. Its competing phases and elements may have used any of our builds. Put on one zero, their energies agreed within 0.13 meV per atom in nine of ten, but about one magnetic run in fifty ended in another state."}, "notes": ["A learned potential took the relaxation's first steps, and DFT finished it. No distortion of lower symmetry was looked for, except any that an order of spins or orbitals brings, so the crystal may be unstable against one.", "The values with spin–orbit coupling rest on a further run, with no atom moved. All the others leave it out.", "The hull is built from a list of measured and predicted phases of these elements, in the same method. Most of those were relaxed by a learned potential and then loosely by DFT, which in a few left the potential's cell as it was.", "In our tests the cohesive energies of 22 transition metals missed by 0.4 eV per atom on average, and a compound carries its elements' errors in proportion.", "The states at the Fermi level are averaged over about 0.1 eV.", "A label such as B1 counts that element's sites, in the structure's order.", "The formation energy is relative to bcc Ta and α-rhombohedral B.", "Our list of phases has no other structure of this formula, so none was compared."], "values": {"formation_energy_eV_per_atom": -0.474, "energy_above_hull_meV_per_atom": 130, "cohesive_energy_eV_per_atom": 7.11, "band_gap_eV": 0.0, "states_at_fermi_level_per_eV_per_atom": 0.19, "unenhanced_sommerfeld_coefficient_mJ_per_K2_per_mol_of_atoms": 0.46, "density_g_per_cm3": 10.35, "volume_Å3_per_atom": 8.56, "magnetic_order": "none", "formation_energy_with_spin_orbit_eV_per_atom": -0.47, "band_gap_with_spin_orbit_eV": 0.0, "states_at_fermi_level_with_spin_orbit_per_eV_per_atom": 0.2, "dimensions_of_bonding": 3, "is_polar": false, "nearest_neighbours_Å": {"B–B": 1.75, "Ta–B": 2.42}, "neighbours": {"Ta": "12 B at 2.42 to 2.48 Å and 7 Ta (4 at 3.07, 2 at 3.08 and 1 at 3.29 Å)", "B1": "3 B (1 at 1.76 and 2 at 1.78 Å) and 6 Ta at 2.42 Å", "B2": "5 B (2 at 1.75, 2 at 1.82 and 1 at 2.10 Å) and 3 Ta (1 at 2.43, 1 at 2.44 and 1 at 2.48 Å)"}, "lowest_mixture_of_other_formulas": [{"formula": "Ta5B12", "space_group": "R-3m", "share_of_atoms": 0.85, "formation_energy_eV_per_atom": -0.711, "structure_is_from": "our own calculations"}, {"formula": "B", "share_of_atoms": 0.15}], "energy_above_that_mixture_meV_per_atom": 130}, "structure": {"cell": {"a": 3.079, "b": 5.312, "c": 8.396, "beta": 93.89}, "sites": [["Ta", "4i", 0.0365, 0, 0.1965], ["B", "4g", 0, 0.3339, 0], ["B", "8j", 0.0853, 0.3286, 0.3985]], "relaxed_in": "r²SCAN", "before_relaxation": {"source": "a calculated one from the Open Quantum Materials Database", "space_group": "C2/m", "cell": {"a": 3.085, "b": 5.318, "c": 8.435, "beta": 93.92}, "sites": [["Ta", "4i", 0.0386, 0, 0.1972], ["B", "4g", 0, 0.3338, 0], ["B", "8j", 0.0869, 0.3288, 0.3991]]}}, "notes_on_the_results": {"notes": ["The relaxed crystal is itself among the listed phases, one from OQMD.", "No moments survive from a start with parallel spins."]}, "run_times": {"relaxation_and_ground_state": ["The learned potential PET-MAD, first guess at the structure, which DFT may not use (8 atoms): 11 s on 4 vCPUs (Intel Xeon).", "r²SCAN single point, 2 runs (8 atoms): 5 s (120 k-points, spin-polarised) and 8 s (576 k-points, light settings) on 4 vCPUs (AMD EPYC).", "r²SCAN single point, 2 runs (8 atoms): 5 s (576 k-points, spin-polarised, light settings) and 7 s (1,296 k-points) on 16 vCPUs (AMD EPYC).", "r²SCAN relaxation, 2 runs (8 atoms): 12 s (1,296 k-points, 6 steps) and 13 s (576 k-points, 7 steps) on 16 vCPUs (AMD EPYC).", "r²SCAN single point with band energies (8 atoms, 672 k-points, bands at 826 k-points): 11 s on 16 vCPUs (AMD EPYC).", "r²SCAN single point with density of states (8 atoms, 288 k-points, 2,304-point k-mesh for the density of states): 7 s on 16 vCPUs (AMD EPYC).", "r²SCAN+SOC single point with density of states (8 atoms, 288 k-points, 2,304-point k-mesh for the density of states): 16 s on 16 vCPUs (AMD EPYC).", "Together these used 21 vCPU-minutes."]}}